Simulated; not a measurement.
{"formula": "BaZn(BO3)F", "space_group": "P-6", "property": "Seebeck coefficient against doping and temperature", "of": {"carriers": "holes"}, "method": {"name": "Boltzmann equation at a constant relaxation time, on HSE06's bands with spin–orbit coupling, as our own script fitted them to its levels and r²SCAN's", "program": "The DFT code and BoltzTraP2 26.3.1"}, "notes": ["BoltzTraP2 interpolated the bands from 158 k-points that symmetry leaves distinct, and misses further points near the edges by about 1 meV.", "Each mass is that of one parabolic band with as many holes and the same conductivity or Seebeck coefficient.", "The values without an axis are for grains of all orientations side by side.", "While one sign of carrier conducts, the coefficient depends on how the relaxation time changes with energy, and not on its length. The second set of values has scattering in proportion to the density of states, which in doped crystals missed measurements by more, nearly always falling short, and sometimes had the wrong sign.", "Doping only moves the Fermi level in the static crystal's bands, which is crude at 10²¹ per cm³. Phonon drag and polarons are left out, and whether the crystal can be so doped or so heated isn't calculated.", "The remaining notes are on the crystal's structure and ground state.", "The gap in r²SCAN is typically 20 to 30% too narrow, by our tests."], "caution": "Some of these results are doubtful; see the notes after them.", "values": {"net_doping_per_cm3": [1e+18, 1e+19, 1e+20, 1e+21], "seebeck_coefficient_microvolt_per_K": {"300 K": [672, 474, 283, 129], "600 K": [793, 595, 398, 213], "900 K": [840, 642, 444, 249]}, "seebeck_coefficient_with_scattering_by_density_of_states_microvolt_per_K": {"300 K": [574, 377, 191, 45], "600 K": [711, 513, 318, 148], "900 K": [801, 603, 406, 226]}, "seebeck_coefficient_by_axis_microvolt_per_K": {"a": {"300 K": [674, 476, 285, 131], "600 K": [790, 592, 395, 208], "900 K": [834, 636, 438, 243]}, "c": {"300 K": [655, 457, 266, 113], "600 K": [815, 617, 422, 248], "900 K": [881, 683, 486, 294]}}, "conductivity_over_relaxation_time_1e18_per_ohm_m_s": {"300 K": [0.012, 0.12, 1.2, 9.5], "600 K": [0.0079, 0.079, 0.78, 7.0], "900 K": [0.0062, 0.061, 0.61, 5.8]}, "conductivity_over_relaxation_time_by_axis_1e18_per_ohm_m_s": {"a": {"300 K": [0.016, 0.16, 1.5, 13], "600 K": [0.011, 0.11, 1.0, 9.4], "900 K": [0.0081, 0.081, 0.8, 7.5]}, "c": {"300 K": [0.0039, 0.039, 0.37, 2.7], "600 K": [0.0025, 0.025, 0.25, 2.3], "900 K": [0.0023, 0.023, 0.23, 2.3]}}, "fermi_level_below_the_valence_band_top_eV": {"300 K": [-0.13, -0.07, -0.01, 0.08], "600 K": [-0.34, -0.22, -0.1, 0.03], "900 K": [-0.58, -0.4, -0.22, -0.03]}, "conductivity_mass_in_electron_masses": {"300 K": [2.4, 2.4, 2.4, 3.0], "600 K": [3.6, 3.6, 3.6, 4.0], "900 K": [4.6, 4.6, 4.6, 4.9]}, "seebeck_mass_in_electron_masses": {"300 K": [4.0, 4.0, 4.1, 5.0], "600 K": [5.1, 5.1, 5.1, 5.4], "900 K": [4.9, 4.9, 4.9, 4.9]}, "highest_power_factor_over_relaxation_time_1e10_W_per_m_K2_s": {"300 K": 16, "600 K": 32, "900 K": 36}, "doping_at_that_power_factor_per_cm3": {"300 K": 1e+21, "600 K": 1e+21, "900 K": 1e+21}, "seebeck_coefficient_at_that_power_factor_microvolt_per_K": {"300 K": 129, "600 K": 213, "900 K": 249}, "gap_of_these_bands_eV": 5.46}, "structure": {"cell": {"a": 5.062, "c": 4.294}, "sites": [["Ba", "1a", 0, 0, 0], ["Zn", "1d", "1/3", "2/3", 0.5], ["B", "1f", "2/3", "1/3", 0.5], ["O", "3k", 0.3837, 0.074, 0.5], ["F", "1c", "1/3", "2/3", 0]], "relaxed_in": "r²SCAN", "starting_structure": "a measured one from the Crystallography Open Database"}, "ground_state": {"method": "r²SCAN", "program": "dft", "energy_above_hull_meV_per_atom": 8, "magnetic_order": "none"}, "notes_on_the_results": {"notes": ["The bands are r²SCAN's, corrected by a fit to HSE06's own levels at 59 k-points. Near the edges the fit misses a point that is left out of it by about 2 meV, on average.", "The bands have a gap of 5.46 eV, against a gap of 4.24 eV in r²SCAN with spin–orbit coupling.", "Within 0.3 eV of their top, the valence bands have maxima at K (2 valleys, with one spin) and at K (2 valleys, with one spin, 0.02 eV lower). Valleys with a barrier of under 15 meV between them count as one. Where the coupling parts the spins, a valley that is named for a point may lie beside it.", "The highest power factor is sought among the dopings of 10¹⁷ to 10²¹ per cm³ that give the coefficient the carriers' own sign, and leave the Fermi level within 0.5 eV of the gap. At 300, 600 and 900 K it is still rising at one of those limits."], "on_the_method": {"known_error": "In our only tests with gaps over 1 eV in r²SCAN, on three oxides and TiCoSb, whose gaps reach 2.2 eV, it fell short of all 14 measured coefficients, typically by a third."}}, "run_times": {"this_property": ["r²SCAN+SOC single point with band energies, 2 runs (7 atoms, 150 k-points): 13 s (bands at 60 k-points) and 33 s (bands at 160 k-points) on 16 vCPUs.", "r²SCAN+SOC single point with band energies, 3 runs (7 atoms, 150 k-points): from 15 s (bands at 4 k-points) to 22 s (bands at 12 k-points) on 4 vCPUs (AMD EPYC), summing to 53 s.", "Gaussian-process model of a hybrid's correction to the bands, 3 runs: 1 to 2 s each on 4 vCPUs (Intel Xeon), summing to 4 s.", "HSE06+SOC single point with band energies, 2 runs (7 atoms, 80 k-points, light settings): 54 s (bands at 20 k-points) and 94 s (bands at 27 k-points) on 16 vCPUs (AMD EPYC).", "BoltzTraP2, band interpolation and Boltzmann transport (7 atoms, 12 bands, 158 irreducible k-points): 10 s on 4 vCPUs (Intel Xeon).", "BoltzTraP2, band interpolation and search for valleys (7 atoms, 12 bands, 158 irreducible k-points): 3 s on 4 vCPUs (Intel Xeon).", "Together these used 56 vCPU-minutes."]}}